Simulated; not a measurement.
{"formula": "MgRh4In3", "space_group": "I4/mmm", "property": "electric field gradients and quadrupole couplings", "method": {"name": "r²SCAN", "program": "dft", "known_error": "In our tests on 74 crystals, 83 quadrupole couplings of various elements lay typically 10% from the measured ones, and within 25% four times in five, though small ones can be far off."}, "notes": ["The gradients are for atoms at rest. Vzz is the tensor's principal value of largest size. A coupling is the size of eQVzz/h, for the isotope's tabulated quadrupole moment Q (Stone, IAEA, INDC(NDS)-0833, 2021). A site's number counts its element's sites in the structure's order.", "Spin–orbit coupling is left out, which can move the gradients at and beside In. In our tests it moved some heavy elements' by next to nothing, and Bi's in Bi₂Se₃ by over half."], "caution": "Some of these results are doubtful; see the notes after them.", "values": {"sites": {"Mg": {"Vzz_1e21_V_per_m2": -0.05, "asymmetry": 0.0, "isotope": "25Mg", "quadrupole_coupling_size_MHz": 0.236, "highest_NQR_line_MHz": 0.071}, "Rh": {"Vzz_1e21_V_per_m2": 0.38, "asymmetry": 0.85}, "In1": {"Vzz_1e21_V_per_m2": 3.11, "asymmetry": 0.0, "Vzz_axis": "along c", "isotope": "115In", "quadrupole_coupling_size_MHz": 58.1, "highest_NQR_line_MHz": 9.69}, "In2": {"Vzz_1e21_V_per_m2": -1.27, "asymmetry": 0.0, "Vzz_axis": "along c", "isotope": "115In", "quadrupole_coupling_size_MHz": 23.8, "highest_NQR_line_MHz": 3.96}}}, "structure": {"cell": {"a": 4.49, "c": 12.705}, "sites": [["Mg", "2a", 0, 0, 0], ["Rh", "8g", 0, 0.5, 0.1248], ["In", "2b", 0, 0, 0.5], ["In", "4e", 0, 0, 0.2475]], "relaxed_in": "r²SCAN", "starting_structure": "a calculated one from the Alexandria database"}, "ground_state": {"method": "r²SCAN", "program": "dft", "energy_above_hull_meV_per_atom": 0, "magnetic_order": "none"}, "notes_on_the_results": {"notes": ["By Löwdin's projections, In1's p orbital along the axis of Vzz holds 0.69 electrons, and the two across it 0.83 each on average; In2's p orbital along the axis of Vzz holds 0.77 electrons, and the two across it 0.70 each on average. These counts move charge from anions to cations, so they compare only between sites with like neighbours, and to about 0.03 electron. In our tests an imbalance of under 0.2 electron followed the gradient poorly.", "At Mg and Rh, a coarser mesh of k-points may change the gradient by up to a quarter, or by 0.04 × 10²¹ V/m² where it is small.", "Where the asymmetry is near 1, Vzz's sign and axis say little."]}, "run_times": {"this_property": ["r²SCAN single point with electric field gradients (8 atoms, 3,087 k-points): 11 s on 16 vCPUs (AMD EPYC).", "r²SCAN single point with electric field gradients (8 atoms, 1,600 k-points): 19 s on 4 vCPUs (AMD EPYC).", "r²SCAN single point (8 atoms, 800 k-points): 19 s on 4 vCPUs (AMD EPYC).", "Together these used 5.5 vCPU-minutes."]}}